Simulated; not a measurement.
{"step": "CH3CHCHC* → CH3CCHC* + H*", "face": "ScSi(010)", "about": "Part of a network of reactions for the thermal atomic layer deposition of ScSi on itself. The slab was cut from the crystal at rev-vdW-DF2's lattice (a = 3.975, b = 9.870, c = 3.658 Å), and is 7.6 Å thick, with its lowest 50% of atoms held and Sc and Si outermost. In rev-vdW-DF2 it had the lowest surface energy of 26 endings of 9 low-index faces that aren't polar, each in its smallest cell, at chemical potentials midway between those of the film's equilibria with its two neighbouring solids. In rev-vdW-DF2's tests of this slab with Cl, CO and an adatom, a finer k-mesh than the energies' moved an energy of adsorption by up to 0.01 eV (0.6%), a wider cell (where the site was the same) by 0.007 eV (0.3%), and more held layers by 0.02 eV (1.1%), where the percentages are of those energies' mean size. Its low work function can bring the program's warning of density in the vacuum, but 7.5 Å more vacuum moved the energies of HN(CH₃)₂, CH₃ and Br by at most 0.001 eV (0.1% of their binding).", "method": "Plane-wave PAW DFT in our DFT code. rev-vdW-DF2 made the structures and vibrations, from starts that learned potentials proposed, and r²SCAN+rVV10, optB88-vdW and RPBE are single points on those structures. optB88-vdW is close kin to rev-vdW-DF2, so their agreement shows little, and RPBE has no dispersion, so it binds large fragments too weakly. A star marks what is adsorbed. Each fragment is alone in its cell on a clean face, where a film that grows is crowded and rough. Energies are electronic, with no zero-point energy unless they say so. The slab is Sc32Si32, with its lowest 32 atoms held, in a cell of 1.16 nm² by 25 Å, with a dipole correction. Its k-mesh is 2×2 shifted for structures and 3×3 for energies, which are extrapolated from a Gaussian smearing of 0.2 eV. Each energy had a search for lower electronic states. rev-vdW-DF2's also tested for a magnet, and the other methods have spin only where it found one. Wavenumbers are with the slab held still, so by the reduced mass the stretch of a bond to one of its atoms is too low, by up to about half where that atom is much the lighter. Reactants and products are each at their lowest found, and apart, from runs that aren't among those timed here. Atoms count as bonded within 1.22 times the sum of their covalent radii plus 0.1 Å, and hollows of different stacking aren't told apart.", "search": "The learned potential PET-MAD began 18 scans and 40 guesses with the bonds half made, and refined the lowest, which it also tried at 24 other places. Another learned potential climbed from 32 copies of the lowest tops. DFT tried 2 of the lowest paths, and a lower one may exist. Moves between sites and conformers are taken to be faster than the step. One calculator jumped between all these structures, which is the likely cause of any warning on its trajectory's energy.", "known_errors": ["Against 15 barriers of small molecules on Ru, Rh, Ir and NiAl, derived from measurements (three are those of functionals that match molecular beams, one of them RPBE), the mean absolute error was 0.41 eV (46% of the mean size) in rev-vdW-DF2, 0.50 (55%) in r²SCAN+rVV10, 0.35 (39%) in optB88-vdW and 0.16 (18%) in RPBE. On average rev-vdW-DF2 put the 7 from the gas 0.56 eV (77%) too low, the 5 splittings on the surface 0.29 eV (31%) too low and the 3 recombinations 0.28 eV (22%) too high. In rev-vdW-DF2, 29 differences between them of over 0.2 eV (0.87 on average) were 58% off, and 86% had the right sign. So rev-vdW-DF2 missed our pass mark (0.2 eV and 25%, with differences under 50% off and 85% right in sign). RPBE met it. Trends between faces are barely tested. No measured case had a halogen, a precursor or a large ligand, or was on Mo or a silicide.", "A random 162 steps were searched again on PET-MAD alone, about three times as hard and from another seed. In rev-vdW-DF2 its top was over 0.1 eV lower (about 14% of a typical barrier) in 24, and that much higher in 11. Only 10 of the lower ones were converged saddles that lead to the products, and those were at most 0.5 eV lower.", "As a test of the program alone, VASP made r²SCAN+rVV10 single points on the same structures for 1099 steps of smaller fragments without spin. Its barriers differed from our DFT code's by a mean 0.004 eV (0.6% of their mean size), and by at most 0.03."], "outcome": "The top is a saddle that was converged on DFT's forces, with a negative curvature along its mode. DFT relaxations from its two sides gave the structures before and after it. Those could stop at 0.05 eV/Å, so either may be a shelf and no true minimum.", "top_above_the_reactants_eV": {"rev-vdW-DF2": 0.75, "r²SCAN+rVV10": 0.83, "optB88-vdW": 0.8, "RPBE": 0.96, "range": "0.21 eV, 25% of their mean size (0.08 eV without RPBE)"}, "reaction_energy_eV": {"rev-vdW-DF2": -0.1, "r²SCAN+rVV10": -0.12, "optB88-vdW": -0.17, "RPBE": -0.06, "range": "0.11 eV, 98% of their mean size (0.07 eV without RPBE)", "signs": "agree"}, "rates": {"about": "By transition-state theory, at kT/h over the highest in free energy of the top and the two sides, with no tunnelling, diffusion or count of equivalent paths. Where two fragments meet, a constant is per site, and is to be multiplied by both coverages. The adsorbate's atoms vibrate harmonically on a rigid slab, with imaginary modes and those under 50 cm⁻¹ raised to that, which understates the entropy of what is loosely bound.", "°C": [200, 300, 400], "forward": {"rev-vdW-DF2_zero_point_change_to_the_top_eV": -0.16, "rev-vdW-DF2_prefactor_over_the_top_at_300_°C_per_s": "1.9e+12", "log10_rate_constant_per_s": {"rev-vdW-DF2": [5.9, 7.1, 7.9], "r²SCAN+rVV10": [5.0, 6.3, 7.3], "optB88-vdW": [5.4, 6.6, 7.5], "RPBE": [3.7, 5.2, 6.3], "range": [2.2, 1.9, 1.6], "range_without_RPBE": [0.9, 0.8, 0.6]}}, "backward": {"rev-vdW-DF2_zero_point_change_to_the_top_eV": -0.01, "rev-vdW-DF2_prefactor_over_the_top_at_300_°C_per_s": "3.0e+12", "log10_rate_constant_per_s": {"rev-vdW-DF2": [3.5, 5.1, 6.2], "r²SCAN+rVV10": [2.4, 4.2, 5.4], "optB88-vdW": [2.3, 4.1, 5.3], "RPBE": [1.7, 3.6, 5.0], "range": [1.8, 1.5, 1.2], "range_without_RPBE": [1.2, 1.0, 0.9]}}}, "in_rev-vdW-DF2": {"apart": {"CH3CHCHC*": "C to 3 Sc and 1 Si; C to 2 Sc; H to 1 Sc; C to 1 Sc", "CH3CCHC*": "C to 2 Sc and 1 Si; C to 2 Sc", "H*": "H to 2 Sc"}, "along_the_path": {"before": {"eV_against_the_top_on_the_structures_mesh": -0.68, "parting_C4–H5_Å": 1.14, "bonded": "C to 2 Sc and 1 Si; C to 1 Sc; C to 2 Sc; H to 1 Sc"}, "top": {"eV_against_the_top_on_the_structures_mesh": 0.0, "parting_C4–H5_Å": 1.67, "bonded": "C to 2 Sc and 1 Si; C to 1 Sc; C to 2 Sc; H to 1 Sc"}, "after": {"eV_against_the_top_on_the_structures_mesh": -0.41, "parting_C4–H5_Å": 2.54, "bonded": "C to 2 Sc and 1 Si; C to 1 Sc; C to 2 Sc; H to 2 Sc and 1 Si"}}, "at_the_top": {"bonds_to_the_slab_Å": {"C1–Si(s)": [2.0], "C1–Sc(s)": [2.13, 2.36], "C2–Sc(s)": [2.43], "C4–Sc(s)": [2.22, 2.55], "H5–Sc(s)": [1.95]}, "own_bonds_Å": {"C1–C2": 1.42, "C2–H3": 1.1, "C2–C4": 1.41, "C4–C6": 1.51, "C6–H7": 1.1, "C6–H8": 1.1, "C6–H9": 1.12}, "bader_charge_e": -2.22, "bader_charges_e": {"C1": -1.21, "C2": -0.16, "H3": -0.0, "C4": -0.47, "H5": -0.32, "C6": -0.01, "H7": 0.01, "H8": 0.0, "H9": -0.06}, "work_function_eV": {"clean": 2.93, "with_it": 3.14}, "d_band_centre_of_the_bonded_atoms_when_clean_eV": 1.38, "largest_move_of_a_slab_atom_Å": 0.31, "wavenumbers_cm-1": "1011i 100 135 185 195 271 351 359 414 465 630 694 794 913 954 1034 1152 1253 1317 1342 1358 1393 1440 2782 2917 2929 2959", "structure_Å": "C1 0.00 0.00 1.10; C2 0.35 -0.94 2.10; H3 0.54 -0.59 3.13; C4 0.25 -2.31 1.80; H5 -1.25 -2.16 1.07; C6 0.35 -3.39 2.85; H7 1.38 -3.50 3.23; H8 -0.32 -3.21 3.71; H9 0.08 -4.40 2.46; Si(s) -0.68 -0.95 -0.53; Sc(s) -0.84 1.66 0.08; Sc(s) 1.86 -1.14 0.21; Sc(s) -0.38 -3.61 0.11"}}, "run_times": ["a search for a fragment's poses with the learned potential PET-MAD (73 atoms): 462 s on 16 vCPUs (AMD EPYC).", "a search for a step's saddles with the learned potential PET-MAD (73 atoms): 582 s on 16 vCPUs (AMD EPYC).", "rev-vdW-DF2 search for a saddle and its ends in our DFT code, with the learned potential PET-MAD choosing the steps (73 atoms): 1,788 s on 16 vCPUs (Intel Xeon).", "rev-vdW-DF2 relaxation of a slab in our DFT code (64 atoms): 66 s on 16 vCPUs (Intel Xeon).", "rev-vdW-DF2 single point on a slab in our DFT code, with a search for lower electronic states, 3 runs (64 to 73 atoms): 26 to 349 s each on 16 vCPUs (AMD EPYC, Intel Xeon).", "r²SCAN+rVV10 single point on a slab in our DFT code, with a search for lower electronic states, 2 runs (64 to 73 atoms): 99 to 117 s each on 16 vCPUs (AMD EPYC, Intel Xeon).", "optB88-vdW single point on a slab in our DFT code, with a search for lower electronic states, 2 runs (64 to 73 atoms): 34 to 89 s each on 16 vCPUs (AMD EPYC, Intel Xeon).", "RPBE single point on a slab in our DFT code, with a search for lower electronic states, 2 runs (64 to 73 atoms): 48 to 50 s each on 16 vCPUs (Intel Xeon).", "searches for saddles and their ends with a learned potential, and not DFT (73 atoms): 33 s on one shared H100.", "rev-vdW-DF2 force constants of an adsorbate by finite differences in our DFT code, 2 runs (73 atoms): 432 to 701 s each on 16 vCPUs (AMD EPYC, Intel Xeon)."]}